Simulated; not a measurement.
{"material": "Hf0.5Zr0.5O2 with Ti on 12.5% of the cation sites, as a (001) film at +2% biaxial strain", "wanted": "its permittivity, stiffness and piezoelectric constants", "series": ["Hf0.5Zr0.5O2 with n Ti on cation sites, in a cell of 32 formula units, as a (001) film at +2% strain: the number n changes", "Hf0.5Zr0.5O2 with 4 X on cation sites, in a cell of 32 formula units, as a (001) film at +2% strain: the element X changes", "Hf0.5Zr0.5O2 with 4 Ti on cation sites, in a cell of 32 formula units, as a (001) film: the strain changes", "Fluorite oxides with 4 Ti on cation sites, in a cell of 32 formula units, as a (001) film at +2% strain: the host changes"], "method": "Plane-wave PAW DFT in our DFT code, at 0 K, in a neutral periodic cell of 32 formula units, Hf14Zr14Ti4O64, with a smooth cutoff centred at 570 eV (510 in HSE06). Structures were searched with the learned potential PET-MAD, and relaxed on the forces of r²SCAN+rVV10. The cations are in one fixed quasi-random arrangement. The search for the tetragonal phase leans against forms in which Hf and Zr lose their eighth bond, so such a form can lie lower. The film is a bulk cell with no surfaces, whose plane is held at this strain from the same composition's stress-free polar phase (positive is tensile). It can stretch and shear out of that plane. The other phases are clamped to that plane, each in the lowest of the orientations that fit it best. One that wasn't found may last in an orientation that fits less well. Values in r²SCAN, PBEsol and LDA are each relaxed again in that functional, on its own lattice. Gaps are between the last filled and the first empty level on four k-points that include Γ, after a search for lower electronic states, and HSE06's are on the r²SCAN+rVV10 structures. Optical permittivities and Born charges are by perturbation theory, on k-points that our DFT code refines. The ions' harmonic response, the stiffness and the Berry phases are by finite differences on the k-point (¼, ¼, ¼).", "definitions": "Permittivities are relative and at fixed strain, stiffnesses are at fixed field, and piezoelectric constants are the proper ones. All are those of one domain, with no part from moving walls, hopping defects or a change of phase. Axes 1, 2 and 3 are x, y and z, which lie along or near each cell's a, b and c. In the polar phase a is the long axis, and c points along the polarisation as counted from the fluorite structure. The tetragonal phase has a cell like the fluorite's, and its fourfold axis is that of its largest shift, which is usually a. d33f is along the normal of the film, with the plane across it clamped. A mean is a third of the trace. Stiffnesses are the slopes of the stress in the strained state, and C13 is that of σ3. The effective polar frequency is that at which one vibration with all the Born charges' strength would give the ions' part of the permittivity. The shifts are means along axis 3, for a field or a strain along it, and linearity is tested only there. Coordinations are Hoppe's effective ones.", "known_errors": ["Mean errors of r²SCAN+rVV10 against measurements at room temperature, with marks that were set beforehand: monoclinic and polar fluorites' static permittivity, 17% on 4 values (mark 25%); bulk yttria-stabilised zirconia's static permittivity, 21% on 4 values (mark 20%) and 44% on 1 change with doping, which misses; doped tetragonal and cubic films' static permittivity, 41% on 6 values (mark 25%), which misses; yttria-stabilised zirconia's optical permittivity, 9% on 1 value (mark 10%).", "For HfO2 and its alloys alone, the sizes were off by these amounts: static permittivity −31 to +145% (8 values).", "For ZrO2 and its alloys alone, the sizes were off by these amounts: static permittivity −11 to +27% (6 values); optical permittivity +9% (1 value).", "Laboratories differ by up to about half on these permittivities. Stiffnesses, piezoelectric constants, strained films and uncompensated vacancies weren't checked against measurements.", "Against denser k-meshes, in one or two doped cells, the semilocal permittivities, stiffnesses and e33 moved by 0.2% at most, and the shears' e by under 2%, but the one k-point splits tetragonal HfO2's two equal principal values by up to 6%.", "In 16 polar cells VASP, along our DFT code's patterns of shifts, differed on average by 2.9% in the ions' part of ε33, 3.7% in e33 and 0.6% in C33.", "In 3 doped hafnias, the standard deviation between two or three quasi-random arrangements was 0 to 2% in the monoclinic phase's mean static permittivity, 1 to 5% in the polar one's, 18 to 39% in the tetragonal one's and 7 to 43% in e33.", "In 5 doped zirconias, the standard deviation between two or three quasi-random arrangements was 0 to 1% in the monoclinic phase's mean static permittivity, 1 to 10% in the polar one's, 2 to 7% in the tetragonal one's and 3 to 32% in e33."], "doubts": ["Some of these results are doubtful; see the notes after them."], "phases": {"polar orthorhombic (Pca2₁)": {"mean_static_permittivity": {"r²SCAN+rVV10": 35.0, "PBEsol": 36.2, "LDA": 29.8}, "static_permittivity_normal_to_the_film": {"r²SCAN+rVV10": 39.2, "PBEsol": 37.9, "LDA": 30.8}, "static_permittivity_11_22_33": {"r²SCAN+rVV10": [24.0, 41.7, 39.2], "PBEsol": [26.6, 44.1, 37.9], "LDA": [24.1, 34.6, 30.8]}, "mean_optical_permittivity": {"r²SCAN+rVV10": 5.08, "PBEsol": 5.55, "LDA": 5.59}, "e33_C_per_m2": {"r²SCAN+rVV10": -3.52, "PBEsol": -2.96, "LDA": -2.64}, "e31_C_per_m2": {"r²SCAN+rVV10": -6.14, "PBEsol": -5.39, "LDA": -3.79}, "e32_C_per_m2": {"r²SCAN+rVV10": -3.68, "PBEsol": -3.21, "LDA": -2.56}, "e15_C_per_m2": {"r²SCAN+rVV10": -0.83, "PBEsol": -0.85, "LDA": -0.62}, "e24_C_per_m2": {"r²SCAN+rVV10": 0.29, "PBEsol": 0.44, "LDA": 0.56}, "d33f_pm_per_V": {"r²SCAN+rVV10": -10.87, "PBEsol": -9.11, "LDA": -7.89}, "C11_C22_C33_GPa": {"r²SCAN+rVV10": [109, 332, 333], "PBEsol": [129, 324, 327], "LDA": [225, 356, 343]}, "C23_C13_C12_GPa": {"r²SCAN+rVV10": [87, 10, 6], "PBEsol": [92, 28, 21], "LDA": [104, 60, 61]}, "C44_C55_C66_GPa": {"r²SCAN+rVV10": [79, 37, 90], "PBEsol": [74, 36, 86], "LDA": [79, 61, 103]}, "gap_eV": {"r²SCAN+rVV10": 3.39, "PBEsol": 2.99, "LDA": 2.97, "HSE06": 4.66}, "lattice_constants_A": {"r²SCAN+rVV10": [5.34, 5.096, 4.995], "PBEsol": [5.33, 5.092, 4.984], "LDA": [5.275, 5.052, 4.934]}, "no_value": {"r²SCAN": "It distorted past our own limits for counting it as that phase, or changed its variant. It ended 0.32 Å rms from the pure polar phase, with 8 atoms over 0.7 Å from its sites, and 41% of the way to the monoclinic phase."}, "what_explains_them_in_r²SCAN+rVV10": {"angles_deg": [90.4, 89.6, 90.0], "volume_per_cation_site_A3": 33.99, "density_g_per_cm3": 7.621, "by_element": {"Ti": {"coordination": 5.5, "bond_A": 1.985, "bader_charge_e": 2.36, "mean_born_charge_e": 5.37, "shift_against_O_pm_per_MV_per_cm": 2.1, "shift_against_O_pm_per_percent_of_strain": -2.92}, "Hf": {"coordination": 6.4, "bond_A": 2.128, "bader_charge_e": 2.73, "mean_born_charge_e": 5.32, "shift_against_O_pm_per_MV_per_cm": 1.08, "shift_against_O_pm_per_percent_of_strain": -1.54}, "Zr": {"coordination": 6.4, "bond_A": 2.143, "bader_charge_e": 2.69, "mean_born_charge_e": 5.36, "shift_against_O_pm_per_MV_per_cm": 1.52, "shift_against_O_pm_per_percent_of_strain": -2.31}, "O": {"coordination": 3.2, "bond_A": 2.113, "bader_charge_e": -1.33, "mean_born_charge_e": -2.67}}, "mean_stress_in_the_plane_GPa": 6.4, "anions'_mean_polar_shift_A": 0.221, "effective_polar_frequency_per_cm": 248, "ions'_part_of_the_permittivity_33": {"linear": 34.2, "between fields of ±1 MV/cm": 33.9}, "with_the_ions_clamped": {"e33_C_per_m2": 0.57, "C33_GPa": 427}, "ions'_part_of_e33_C_per_m2": {"linear": -4.08, "between strains of ±0.5%": -4.01}}}, "tetragonal (P4₂/nmc)": {"orientation": "It has its fourfold axis in the film's plane.", "mean_static_permittivity": {"r²SCAN+rVV10": 36.6, "r²SCAN": 32.2, "PBEsol": 33.9, "LDA": 33.5}, "static_permittivity_normal_to_the_film": {"r²SCAN+rVV10": 42.2, "r²SCAN": 35.7, "PBEsol": 36.8, "LDA": 39.6}, "static_permittivity's_principal_values": {"r²SCAN+rVV10": [19.0, 41.5, 49.3], "r²SCAN": [18.6, 32.8, 45.1], "PBEsol": [19.7, 36.5, 45.5], "LDA": [20.2, 39.5, 40.8]}, "mean_optical_permittivity": {"r²SCAN+rVV10": 4.98, "r²SCAN": 4.92, "PBEsol": 5.4, "LDA": 5.45}, "gap_eV": {"r²SCAN+rVV10": 3.76, "r²SCAN": 3.77, "PBEsol": 3.33, "LDA": 3.32, "HSE06": 5.05}, "lattice_constants_A": {"r²SCAN+rVV10": [5.34, 5.096, 5.006], "r²SCAN": [5.371, 5.109, 5.024], "PBEsol": [5.33, 5.092, 5.009], "LDA": [5.275, 5.052, 4.96]}, "share_of_Hf_and_Zr_with_eight_bonds_of_those_that_vacancies_allow": {"r²SCAN+rVV10": 0.32, "r²SCAN": 0.18, "PBEsol": 0.32, "LDA": 0.32}, "what_explains_them_in_r²SCAN+rVV10": {"angles_deg": [91.2, 87.5, 90.0], "volume_per_cation_site_A3": 34.02, "density_g_per_cm3": 7.614, "by_element": {"Ti": {"coordination": 4.7, "bond_A": 1.91, "bader_charge_e": 2.34, "mean_born_charge_e": 5.2, "shift_against_O_pm_per_MV_per_cm": 1.49}, "Hf": {"coordination": 6.1, "bond_A": 2.11, "bader_charge_e": 2.73, "mean_born_charge_e": 5.29, "shift_against_O_pm_per_MV_per_cm": 1.61}, "Zr": {"coordination": 6.3, "bond_A": 2.14, "bader_charge_e": 2.7, "mean_born_charge_e": 5.37, "shift_against_O_pm_per_MV_per_cm": 1.57}, "O": {"coordination": 3.0, "bond_A": 2.093, "bader_charge_e": -1.33, "mean_born_charge_e": -2.66}}, "mean_stress_in_the_plane_GPa": 3.2, "anions'_mean_tetragonal_shift_along_a_b_c_A": [0.38, 0.01, 0.01], "effective_polar_frequency_per_cm": 240, "ions'_part_of_the_permittivity_33": {"linear": 37.1, "between fields of ±1 MV/cm": 37.7}}}, "monoclinic (P2₁/c)": {"orientation": "It has its long axis (when stress-free) in the film's plane and its twofold axis in the film's plane.", "mean_static_permittivity": {"r²SCAN+rVV10": 20.8, "r²SCAN": 21.5, "PBEsol": 21.5, "LDA": 20.2}, "static_permittivity_normal_to_the_film": {"r²SCAN+rVV10": 24.4, "r²SCAN": 25.2, "PBEsol": 25.2, "LDA": 23.7}, "static_permittivity's_principal_values": {"r²SCAN+rVV10": [16.5, 21.4, 24.6], "r²SCAN": [16.9, 22.1, 25.5], "PBEsol": [17.3, 21.9, 25.3], "LDA": [16.4, 20.6, 23.7]}, "mean_optical_permittivity": {"r²SCAN+rVV10": 4.94, "r²SCAN": 4.91, "PBEsol": 5.37, "LDA": 5.39}, "gap_eV": {"r²SCAN+rVV10": 3.35, "r²SCAN": 3.36, "PBEsol": 2.96, "LDA": 2.96, "HSE06": 4.6}, "lattice_constants_A": {"r²SCAN+rVV10": [5.34, 5.096, 5.094], "r²SCAN": [5.371, 5.109, 5.103], "PBEsol": [5.33, 5.092, 5.091], "LDA": [5.275, 5.052, 5.053]}, "what_explains_them_in_r²SCAN+rVV10": {"angles_deg": [90.0, 99.5, 90.0], "volume_per_cation_site_A3": 34.18, "density_g_per_cm3": 7.578, "by_element": {"Ti": {"coordination": 5.8, "bond_A": 2.006, "bader_charge_e": 2.35, "mean_born_charge_e": 5.16, "shift_against_O_pm_per_MV_per_cm": 1.09}, "Hf": {"coordination": 6.7, "bond_A": 2.121, "bader_charge_e": 2.72, "mean_born_charge_e": 5.23, "shift_against_O_pm_per_MV_per_cm": 0.65}, "Zr": {"coordination": 6.6, "bond_A": 2.131, "bader_charge_e": 2.68, "mean_born_charge_e": 5.3, "shift_against_O_pm_per_MV_per_cm": 0.66}, "O": {"coordination": 3.4, "bond_A": 2.112, "bader_charge_e": -1.33, "mean_born_charge_e": -2.63}}, "mean_stress_in_the_plane_GPa": -0.1, "effective_polar_frequency_per_cm": 336, "ions'_part_of_the_permittivity_33": {"linear": 19.3, "between fields of ±1 MV/cm": 19.3}}}}, "changes": {"from": "Hf0.5Zr0.5O2 with Ti on 12.5% of the cation sites, as a (001) film at 0% biaxial strain", "the polar phase's static permittivity normal to the film": {"r²SCAN+rVV10": 8.8, "PBEsol": 7.0, "LDA": 3.9, "methods_agree_on_the_sign": "yes"}, "the polar phase's e33, in C/m²": {"r²SCAN+rVV10": -1.28, "PBEsol": -0.89, "LDA": -0.76, "methods_agree_on_the_sign": "yes"}, "the polar phase's d33 with its plane clamped, in pm/V": {"r²SCAN+rVV10": -4.61, "PBEsol": -3.08, "LDA": -2.86, "methods_agree_on_the_sign": "yes"}, "the tetragonal phase's static permittivity normal to the film, with its fourfold axis in the film's plane": {"r²SCAN+rVV10": -8.9, "r²SCAN": -15.2, "PBEsol": -13.7, "LDA": -13.3, "methods_agree_on_the_sign": "yes", "note": "In at least one method the other case's tetragonal cell is far from its pure phase."}}, "r²SCAN+rVV10_structure_of_the_polar_phase": {"cell_A": [[10.681, 0.0, 0.0], [0.0, 10.192, 0.0], [0.062, -0.078, 9.99]], "fractional_positions": {"Ti": "0.9721 0.0039 0.9923; 0.7779 0.4968 0.7404; 0.4704 0.5017 0.4882; 0.5236 0.2516 0.2564", "Hf": "0.9825 0.9914 0.5031; 0.0187 0.7621 0.2486; 0.9896 0.4969 0.4985; 0.0151 0.2582 0.7476; 0.7364 0.7544 0.4980; 0.7354 0.2613 0.5062; 0.5105 0.7445 0.7441; 0.5188 0.7583 0.2487; 0.4815 0.4847 0.0125; 0.5164 0.2619 0.7526; 0.2700 0.9921 0.2477; 0.2384 0.7538 0.0021; 0.2333 0.7609 0.5027; 0.2352 0.2511 0.9997", "Zr": "0.0145 0.7627 0.7579; 0.9836 0.4917 0.9980; 0.0112 0.2534 0.2499; 0.7594 0.9905 0.7500; 0.7667 0.9944 0.2472; 0.7350 0.7480 0.9927; 0.7655 0.4941 0.2548; 0.7315 0.2629 0.0036; 0.4913 0.9943 0.9959; 0.4871 0.9935 0.5039; 0.2645 0.9927 0.7567; 0.2679 0.4930 0.7505; 0.2591 0.4892 0.2526; 0.2370 0.2536 0.4970", "O": "0.8564 0.8607 0.8741; 0.8869 0.8560 0.6238; 0.8609 0.8567 0.3726; 0.9051 0.8721 0.1206; 0.9290 0.5952 0.8245; 0.8183 0.5901 0.5761; 0.9327 0.5965 0.3268; 0.8196 0.5933 0.0789; 0.8526 0.3646 0.8684; 0.9001 0.3636 0.6225; 0.8582 0.3598 0.3762; 0.8879 0.3560 0.1225; 0.9291 0.0941 0.8287; 0.8186 0.0954 0.5794; 0.9294 0.0930 0.3300; 0.8193 0.0943 0.0720; 0.6060 0.8745 0.8704; 0.6369 0.8822 0.6221; 0.6123 0.8952 0.3719; 0.6484 0.8843 0.1209; 0.6837 0.6375 0.8136; 0.5645 0.6419 0.5653; 0.6820 0.6592 0.3240; 0.5699 0.6508 0.0761; 0.5980 0.3760 0.8958; 0.6639 0.3801 0.6558; 0.5973 0.3881 0.3968; 0.6363 0.3900 0.1412; 0.6727 0.1436 0.8403; 0.5741 0.1540 0.5821; 0.6808 0.1634 0.3257; 0.5686 0.1540 0.0947; 0.3590 0.8567 0.8761; 0.3887 0.8560 0.6258; 0.3633 0.8631 0.3751; 0.4013 0.8617 0.1247; 0.4309 0.5910 0.8342; 0.3212 0.5981 0.5761; 0.4317 0.5949 0.3273; 0.3177 0.5895 0.0790; 0.3564 0.3563 0.8794; 0.4048 0.3720 0.6263; 0.3516 0.3730 0.3856; 0.3925 0.3483 0.1377; 0.4309 0.0945 0.8249; 0.3207 0.0927 0.5763; 0.4341 0.1117 0.3281; 0.3175 0.0872 0.0696; 0.1035 0.8969 0.8924; 0.1368 0.8926 0.6334; 0.1112 0.8928 0.3825; 0.1582 0.8725 0.1415; 0.1804 0.6589 0.8261; 0.0706 0.6580 0.5792; 0.1801 0.6550 0.3321; 0.0698 0.6516 0.0767; 0.1080 0.3898 0.8737; 0.1460 0.3887 0.6237; 0.1055 0.3878 0.3736; 0.1381 0.3806 0.1238; 0.1805 0.1593 0.8219; 0.0681 0.1544 0.5745; 0.1814 0.1557 0.3193; 0.0646 0.1386 0.0696"}}, "notes_on_the_results": {"doubts": ["The polar phase's softest strain has a modulus of 34 GPa in r²SCAN+rVV10, 33 GPa in PBEsol and 57 GPa in LDA, so the constants d that involve it are uncertain.", "In every method the tetragonal cell has distorted with the cell's own period, and only 18 to 32% of the Hf and Zr that could have eight bonds keep them. That can halve its permittivity."]}, "run_times": ["one phase's search with PET-MAD, and its r²SCAN+rVV10 relaxations in our DFT code, 3 runs (96 atoms): 193 to 444 s each on 4 vCPUs (AMD EPYC).", "one phase's search with PET-MAD, and its r²SCAN+rVV10 relaxations in our DFT code, 3 runs (96 atoms): 168 to 699 s each on 8 vCPUs (AMD EPYC).", "one phase's r²SCAN+rVV10 relaxations in our DFT code as a clamped film, with starts and steps from PET-MAD, 3 runs (96 atoms): 141 to 257 s each on 8 vCPUs (AMD EPYC, Intel Xeon).", "r²SCAN+rVV10 relaxations and responses to fields and strains, for 3 phases, in our DFT code (96 atoms): 6,501 s on 16 vCPUs (Intel Xeon).", "the phases relaxed again in r²SCAN, in our DFT code, with steps from PET-MAD (96 atoms): 310 s on 8 vCPUs (AMD EPYC).", "r²SCAN relaxations and responses to fields and strains, for 2 phases, in our DFT code (96 atoms): 1,499 s on 16 vCPUs (AMD EPYC).", "the phases relaxed again in PBEsol, in our DFT code, with steps from PET-MAD (96 atoms): 152 s on 8 vCPUs (AMD EPYC).", "PBEsol relaxations and responses to fields and strains, for 3 phases, in our DFT code (96 atoms): 1,804 s on 16 vCPUs (AMD EPYC).", "the phases relaxed again in LDA, in our DFT code, with steps from PET-MAD (96 atoms): 214 s on 8 vCPUs (AMD EPYC).", "LDA relaxations and responses to fields and strains, for 3 phases, in our DFT code (96 atoms): 1,060 s on 16 vCPUs (AMD EPYC).", "HSE06 single points in our DFT code, with a search for lower electronic states (96 atoms): 29 s on one H100."]}